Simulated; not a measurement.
{"formula": "Na3Tl3MgCl8", "space_group": "R-3m", "property": "orbital make-up of the electronic states", "method": {"name": "r²SCAN+rVV10, with Löwdin's projections of the states", "program": "our DFT code", "known_error": "In our tests on 61 crystals, our DFT code and VASP agreed within 0.05 eV on a centre and 1 point on a share nine times in ten, but another choice of orbitals often changes a share by 10 to 60% of itself, and typically moves a centre by 0.1 eV, or by 0.3 for an early metal's d and 0.7 for a metal's p."}, "notes": ["Our DFT code projects the states on free atoms' orbitals, made orthogonal by Löwdin's method, and our own script averages over energy, so counts and shares are approximate.", "A shell's centre is the mean energy of the middle 80% of its filled states, over all its element's atoms, and its marks are the means around their 10% and 90% points. Its count includes its share of the bonds, so a formally empty shell has one too.", "Energies are from the valence-band top, and states are counted down to −17 eV. A shell may have gaps between its marks, so its centre is a mean and needn't be a level. Weight in a distant band can pull a mark far out, and the centre too.", "The shares of the highest filled and the lowest empty state are means over any states that are degenerate with them. Those within 0.3 eV can differ, since a flatter band nearby can outweigh that state.", "The rest of the states lies in shells that aren't named, such as most elements' outer s, or in no orbital, as between the atoms. Most metals' empty p shells aren't projected on, so their neighbours' counts and shares take in part of that weight.", "These states are calculated without spin–orbit coupling, which would split Tl 6p.", "The remaining notes are on the crystal's structure and ground state.", "Without spin–orbit coupling, the gap in r²SCAN+rVV10 of a halide of Tl or Pb is typically about 10% too narrow.", "With spin–orbit coupling a gap in r²SCAN+rVV10 is usually too narrow, so it needn't be nearer the real one than the gap without."], "values": {"filled_shells": {"Tl 6s": {"electrons_per_atom": 1.9, "centre_eV": -3.22, "lower_mark_eV": -4.8, "upper_mark_eV": -0.4}, "Tl 6p": {"electrons_per_atom": 0.8, "centre_eV": null, "lower_mark_eV": null, "upper_mark_eV": -1.7}, "Cl 3p": {"electrons_per_atom": 5.6, "centre_eV": -1.92, "lower_mark_eV": -3.3, "upper_mark_eV": -1.0}}, "shares_within_0.3_eV_of_the_valence_band_top_percent": {"Cl 3p": 73, "Tl 6s": 26, "the rest": 1}, "shares_within_0.3_eV_of_the_conduction_band_bottom_percent": {"Tl 6p": 74, "Cl 3p": 15, "Tl 6s": 1, "the rest": 10}, "shares_of_the_highest_filled_state_percent": {"Cl 3p": 75, "Tl 6s": 24, "the rest": 1}, "shares_of_the_lowest_empty_state_percent": {"Tl 6p": 75, "Cl 3p": 15, "the rest": 10}}, "structure": {"cell": {"a": 7.976, "c": 22.165}, "sites": [["Na", "9d", 0.5, 0, 0.5], ["Tl", "9e", 0.5, 0, 0], ["Mg", "3b", 0, 0, 0.5], ["Cl", "6c", 0, 0, 0.2359], ["Cl", "18h", 0.152, 0.848, 0.5644]], "relaxed_in": "r²SCAN+rVV10", "starting_structure": "a calculated one from the Alexandria database"}, "ground_state": {"method": "r²SCAN+rVV10", "program": "our DFT code", "energy_above_hull_meV_per_atom": 40, "magnetic_order": "none"}, "notes_on_the_results": {"notes": ["Part of Tl 6p lies far down, among the s bands, which pull its lower mark down to −14.1 eV, and can pull its centre too, which comes out at −4.73 eV, so neither is given as a value."]}, "run_times": {"this_property": ["Our DFT code, r²SCAN+rVV10 single point with density of states (15 atoms, 4×4×4 k-mesh, 9×9×9 k-mesh for the density of states): 42 s on 16 vCPUs (Intel Xeon)."]}}